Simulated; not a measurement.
{"formula": "Sr3AlAs3", "space_group": "Cmce", "property": "lattice thermal conductivity", "of": {"temperature_K": 600}, "method": {"name": "the phonons' Boltzmann equation with three-phonon, four-phonon and isotope scattering, and wave-like tunnelling between branches, on forces from r²SCAN+rVV10", "program": "The DFT code, phono3py 4.13 and FourPhonon 1.3, with our own scripts for the force constants", "known_error": "In our test of r²SCAN near 300 K on 44 crystals that are bonded in three dimensions, it lay typically 13% above single crystals' measured values and 50% above polycrystals', and one in ten was off by a factor of 2."}, "notes": ["The conductivity is a mean over directions, for the perfect lattice as it is at 0 K, whether or not that survives to this temperature.", "The force constants were fitted to the forces in 50 randomly displaced supercells, with Born charges found by perturbation theory with r²SCAN.", "The strongest bonds set the cubic forces' share, which says little of a loosely held atom.", "The carriers' medians are weighted by the heat that each mode carries, and that of the free path needn't be the product of the other two. These medians follow whichever modes still carry the heat, so more scattering can raise them.", "Branches are counted from the lowest at each wavevector.", "The phonons' mesh has 210 wavevectors, and a listed mode's share of the heat is that of all its equivalent wavevectors together. The modes nearest Γ also stand for the longer waves that the mesh misses, so their shares, and those of the lowest frequencies, depend on the mesh.", "Tunnelling between branches is in the conductivity, and is left out of the shares of the heat and of the medians.", "An element's sites are numbered in the order in which the structure lists them.", "Wavevectors q are in the reciprocal axes of the conventional cell.", "The remaining notes are on the crystal's structure and ground state.", "The gap in r²SCAN+rVV10 is typically 20 to 30% too narrow, by our tests."], "caution": "The crystal's structure or ground state is in some doubt; see the notes after the results.", "structure": {"cell": {"a": 19.129, "b": 6.564, "c": 12.688}, "sites": [["Sr", "8f", 0, 0.174, 0.1512], ["Sr", "16g", 0.1769, 0.1877, 0.8687], ["Al", "8d", 0.4153, 0, 0], ["As", "8f", 0, 0.2096, 0.3976], ["As", "16g", 0.1586, 0.2042, 0.6201]], "relaxed_in": "r²SCAN+rVV10", "starting_structure": "a measured one from the Crystallography Open Database"}, "values": {"conductivity_W_per_m_K": 0.99, "conductivity_by_axis_W_per_m_K": {"a": 0.98, "b": 0.88, "c": 1.1}, "isotopically_pure_conductivity_W_per_m_K": 0.99, "conductivity_in_100_nm_grains_W_per_m_K": 0.82, "conductivity_by_axis_within_one_100_nm_grain_W_per_m_K": {"a": 0.82, "b": 0.73, "c": 0.89}, "frequency_below_which_heat_is_carried_in_100_nm_grains_cm-1": {"50%": 39, "90%": 108}, "percent_of_heat_by_the_lowest_three_branches_in_100_nm_grains": 59, "lattice_thermal_diffusivity_mm2_per_s": 0.69, "isochoric_heat_capacity_MJ_per_m3_K": 1.44, "heat_carriers": {"median_free_path_nm": 16, "median_speed_km_per_s": 2.2, "median_lifetime_ps": 5.8, "percent_of_heat_capacity_that_carries_half_the_heat": 0.53}, "frequency_below_which_heat_is_carried_cm-1": {"50%": 35, "90%": 99}, "percent_of_heat_by_frequency_cm-1": {"0 to 20": 22, "20 to 40": 39, "40 to 60": 17, "60 to 80": 6, "80 to 100": 6, "100 to 120": 4, "120 to 140": 2, "over 140": 3}, "percent_of_heat_by_branch": {"1": 26, "2": 23, "3": 18, "4": 3, "5": 5, "6": 2, "7 to 84": 21}, "modes_that_carry_the_most_heat": [{"branch": 2, "at": "q = (0, 0, 1/5)", "equivalent_wavevectors": 2, "frequency_cm-1": 13, "speed_km_per_s": 2.5, "lifetime_ps": 81, "percent_of_heat": 5.0}, {"branch": 2, "at": "q = (0, 1/7, 0)", "equivalent_wavevectors": 2, "frequency_cm-1": 18, "speed_km_per_s": 2.5, "lifetime_ps": 40, "percent_of_heat": 3.7}, {"branch": 1, "at": "q = (0, 0, 1/5)", "equivalent_wavevectors": 2, "frequency_cm-1": 12, "speed_km_per_s": 2.2, "lifetime_ps": 70, "percent_of_heat": 3.5}, {"branch": 3, "at": "q = (0, 1/7, 1/5)", "equivalent_wavevectors": 4, "frequency_cm-1": 39, "speed_km_per_s": 4.1, "lifetime_ps": 7.8, "percent_of_heat": 3.1}, {"branch": 3, "at": "q = (1/3, 0, 1/5)", "equivalent_wavevectors": 4, "frequency_cm-1": 33, "speed_km_per_s": 4.0, "lifetime_ps": 9.6, "percent_of_heat": 3.0}, {"branch": 1, "at": "q = (1/3, 0, 0)", "equivalent_wavevectors": 2, "frequency_cm-1": 13, "speed_km_per_s": 2.2, "lifetime_ps": 53, "percent_of_heat": 2.9}, {"branch": 1, "at": "q = (1/3, 1/7, 0)", "equivalent_wavevectors": 4, "frequency_cm-1": 23, "speed_km_per_s": 2.4, "lifetime_ps": 21, "percent_of_heat": 2.8}, {"branch": 1, "at": "q = (1/3, 0, 1/5)", "equivalent_wavevectors": 4, "frequency_cm-1": 19, "speed_km_per_s": 2.4, "lifetime_ps": 23, "percent_of_heat": 2.6}], "heat_capacity_weighted_anharmonic_linewidth_percent_of_frequency": 3.2, "cubic_forces_at_classical_thermal_displacements_percent_of_harmonic": 27, "four_phonon_percent_of_heat_carrying_phonons_scattering": 11, "tunnelling_percent_of_conductivity": 26}, "ground_state": {"method": "r²SCAN+rVV10", "program": "dft", "energy_above_hull_meV_per_atom": 0, "magnetic_order": "none"}, "notes_on_the_results": {"notes": ["The conductivity would be 11% higher without four-phonon scattering, and unchanged in the relaxation-time approximation.", "Our own correction for the longest sound waves, which phono3py's mesh samples poorly, gives 13% of the conductivity.", "The grains' walls are taken to scatter every phonon. The conductivity in grains includes 0.25 W/(m K) of tunnelling, which was calculated again with the walls' scattering added to the modes' widths. The values by axis within one grain include tunnelling.", "Tunnelling isn't calculated again for the mean values without four-phonon scattering and with one isotope of each element, but is held at 0.25 W/(m K).", "By the fitted force constants, the lowest optical mode at Γ is 44 cm⁻¹, moving the atoms mostly along a, with 49% of its kinetic energy on Sr (28% on Sr2 and 21% on Sr1) and 46% on As (33% on As2 and 14% on As1); and the lowest mode of the waves that double the cell, at q = (0, 0, 1/2), is 28 cm⁻¹, moving the atoms mostly along a, with 52% of its kinetic energy on Sr (34% on Sr2 and 18% on Sr1) and 43% on As (29% on As2 and 14% on As1). Under 40 cm⁻¹ the fit can be off by tens of cm⁻¹, and can hide a weak instability. A mode can be low because its atoms are heavy, so these shares needn't show which atom is held most loosely.", "A separate calculation of its harmonic spectrum, by frozen waves, found no imaginary mode at its own wavevectors.", "The remaining notes are on the crystal's structure and ground state.", "Learned potentials relaxed some other structures of this formula and put them higher, and DFT didn't calculate them, so one may still be lower."]}, "run_times": {"this_property": ["Drawing of randomly displaced supercells: 2 s on 4 vCPUs (AMD EPYC).", "r²SCAN+rVV10 single point, 54 runs: from 21 s (140 atoms, 1 k-point) to 1.7 min (140 atoms, 2×2×2 k-mesh) on 16 vCPUs (AMD EPYC), summing to 40 min.", "r²SCAN DFPT permittivity and Born charges with their ground state (28 atoms, 45 k-points, further k-points of its own for the field's response): 3.3 min on 16 vCPUs (AMD EPYC).", "phono3py and FourPhonon, phonon Boltzmann transport with three-phonon scattering and randomly sampled four-phonon processes, after a fit of force constants to given forces (28 atoms, 210 three-phonon q-points): 3.6 min on 16 vCPUs (Intel Xeon).", "Together these used 12 vCPU-hours."]}}